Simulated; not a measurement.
{"material": "CaMg₂ on ZnO(10-10)", "family": "contacts to zinc oxide and gallium oxide", "design": {"semiconductor": "ZnO", "face": "(10-10)", "contact": "CaMg2"}, "name": "CaMg₂ on ZnO(10-10)", "semiconductor": "ZnO", "semiconductor_face": "(10-10)", "contact": "CaMg2", "contact_structure": "relaxed from COD 4313238", "contact_space_group": "P6_3/mmc", "spin": "none, so any magnetic order is left out", "terminating_element": null, "segregated_element": null, "method": "Periodic cells of alternating semiconductor and contact, each with two interfaces and its own orientation of the contact, which takes the strain. The learned potential PET-MAD chose each cell's endings and arrangement. Our DFT code then relaxed all but the semiconductor's middle in r²SCAN (PAW, 480 eV). A barrier joins r²SCAN's Fermi level to the bulk's HSE06 band edges through the electrostatic potential in that middle, with spin–orbit coupling in the valence edge. It and the interface energy are means of the cell's two interfaces. The interface energy is against the bulk semiconductor and the strained contact, whose strain energy is the learned potential's, at the chemical potentials given, which are in the middle of any range that is left free, and against the pure element for any added atoms. That with no reservoir has each cell at the potentials that favour it least, of those that the two crystals allow. A relaxation has settled once its forces are under 0.12 eV/Å and the next step promises under 0.03 eV, or once they are under 0.35 eV/Å and two steps have gained under 0.03 eV.", "check_against_measurements": {"summary": "This method failed its comparison with measurements on such contacts. Against published electron barriers of 28 contacts on ZnO and β-Ga₂O₃, it was 0.57 eV off (root mean square), and 0.28 eV too low on average. The difference between two contacts was 0.75 eV off, which is worse than the 0.25 eV of predicting none, as it makes barriers vary with the metal far more than measured ones do. Compounds and interface energies are unchecked. That comparison came before the search was made to favour stoichiometric faces, and a rerun of most of its cases was still worse than predicting none. The calculated gaps of ZnO and β-Ga₂O₃ are only 2.50 and 4.19 eV, against a measured 3.35 (as quoted in Allen's thesis, University of Canterbury, 2008) and 4.88 (as quoted by Mock et al., Physical Review B 96, 245205, 2017), so hole barriers are probably too low. So these values are this method's, and aren't known to be a real contact's.", "properties": {}}, "notes": ["every interface is clean and at 0 K; the search lets the outer 3 to 4 Å of each crystal mix, which for a reactive metal can take up most or all of the contact, as that may be only 11 Å thick", "the search is short and can miss the lowest arrangement, and the barriers have no image lowering or band bending", "the k-mesh is shifted to leave out the zone's centre, so states at a band's very edge aren't sampled; a negative barrier means that the Fermi level lies in the band, and its size is rough", "VASP supplied the band edges' small steps from the k-mesh to the true extrema, and the spin–orbit shift", "in choosing the cells, any more or less O than a stoichiometric face has was priced at whichever end of the semiconductor's range of chemical potentials favours it least"], "caution": "Some of these results are doubtful; see the notes after them.", "electron_barrier_eV": -0.07, "hole_barrier_eV": 2.57, "hse06_band_gap_eV": 2.5, "interface_energy_J_per_m2": -6.8, "interface_energy_with_no_reservoir_J_per_m2": -3.65, "values_are": "means over the cells", "cells_without_a_result": 0, "barrier_standard_error_eV": 0.27, "barrier_standard_error_is": "from the 0.27 eV by which such a contact's cells usually scatter", "chemical_potentials_against_the_elements_eV": {"Zn": -1.64, "O": -1.64, "Ca": -0.2, "Mg": -0.1}, "cells": [{"contact_face": "(0001)", "contact_strains_percent": [4.0, -3.1], "area_angstrom2": 33.8, "formula": "Ca7Mg16O34Zn26", "electron_barrier_eV": -0.07, "hole_barrier_eV": 2.57, "interface_energy_J_per_m2": -6.8, "rough_electron_barriers_at_the_semiconductors_upper_and_lower_faces_from_the_field_in_its_middle_eV": [0.0, -0.14], "k_mesh": [6, 6, 1], "largest_force_eV_per_angstrom": 0.067, "relaxation_settled": true, "thickest_mixed_layer_angstrom": 2.7, "contact_atoms": 23, "contact_atoms_over_3.6_angstrom_from_the_semiconductors": 11, "structure_from_the_learned_potential": {"lattice_angstrom": [[3.239, 5.226, 0.0], [-3.239, 5.226, 0.0], [-0.047, 3.917, 37.746]], "species": ["Ca", "Mg", "O", "Ca", "O", "Mg", "O", "Mg", "Mg", "O", "O", "Zn", "O", "Zn", "Zn", "O", "O", "O", "Zn", "Zn", "Zn", "O", "Zn", "O", "Zn", "O", "Zn", "O", "Zn", "O", "Zn", "O", "Zn", "O", "Zn", "O", "Zn", "O", "Zn", "O", "Zn", "O", "Zn", "O", "Zn", "O", "Zn", "O", "Zn", "O", "Zn", "O", "Zn", "Zn", "O", "O", "Zn", "O", "O", "Zn", "O", "Zn", "Mg", "O", "Mg", "O", "O", "Ca", "O", "Mg", "Mg", "Ca", "Mg", "Ca", "Mg", "Mg", "Mg", "Ca", "Mg", "Ca", "Mg", "Mg", "Mg"], "cartesian_positions_angstrom": [[-0.147, 9.628, -13.384], [0.084, 5.939, -12.936], [1.875, 5.728, -12.136], [-0.124, 2.437, -11.94], [1.513, 3.124, -10.344], [1.623, 5.108, -10.27], [-1.562, 3.122, -10.284], [-1.567, 5.064, -10.175], [-0.028, 7.768, -9.438], [0.028, 0.523, -9.382], [0.026, 5.798, -9.366], [0.016, 2.512, -9.159], [-0.011, 8.409, -7.547], [0.013, 5.226, -7.457], [-0.003, 10.385, -7.446], [-0.002, 3.239, -7.4], [-1.623, 5.833, -6.557], [1.633, 5.842, -6.549], [1.582, 7.826, -6.521], [-1.593, 7.815, -6.512], [1.62, 5.229, -4.65], [1.624, 3.249, -4.678], [-1.62, 5.229, -4.653], [-1.625, 3.249, -4.68], [0.0, 2.62, -3.74], [0.0, 0.64, -3.74], [0.0, 7.846, -3.74], [0.0, 5.866, -3.74], [0.0, 0.008, -1.87], [0.0, 8.479, -1.87], [0.0, 5.233, -1.87], [0.0, 3.253, -1.87], [1.619, 2.62, -0.935], [-1.619, 5.866, -0.935], [-1.619, 2.62, -0.935], [1.619, 5.866, -0.935], [-1.619, 5.233, 0.935], [-1.619, 3.253, 0.935], [1.619, 5.233, 0.935], [1.619, 3.253, 0.935], [0.0, 7.846, 1.87], [0.0, 5.866, 1.87], [0.0, 2.62, 1.87], [0.0, 0.64, 1.87], [0.0, 5.233, 3.74], [0.0, 3.253, 3.74], [0.0, 0.008, 3.74], [0.0, 8.479, 3.74], [-1.623, 2.616, 4.65], [1.619, 5.863, 4.683], [1.624, 2.608, 4.634], [-1.62, 5.855, 4.687], [1.601, 5.234, 6.54], [-1.607, 5.227, 6.546], [1.64, 3.249, 6.515], [-1.628, 3.24, 6.546], [0.022, 2.609, 7.358], [-0.005, 0.571, 7.486], [-0.003, 5.842, 7.491], [-0.013, 7.881, 7.462], [0.054, 2.744, 9.311], [-0.022, 0.704, 9.426], [0.028, 5.95, 9.427], [0.035, 7.929, 9.48], [-1.54, 3.374, 10.124], [-1.615, 5.359, 10.369], [1.614, 5.488, 10.506], [1.57, 3.229, 10.787], [-0.939, 3.096, 12.091], [1.643, 6.406, 12.233], [-1.508, 5.081, 12.315], [-0.053, 3.038, 14.168], [-0.24, 10.045, 14.649], [-0.158, 6.533, 15.379], [-0.17, 1.341, 17.249], [-1.78, 3.952, 17.197], [1.454, 3.938, 17.241], [-0.151, 6.541, 19.139], [-0.175, 10.006, 19.776], [-0.148, 3.043, 20.439], [1.513, 5.655, 22.414], [-0.145, 8.198, 22.3], [-1.757, 5.661, 22.216]]}, "structure_relaxed_in_r2scan": {"lattice_angstrom": [[3.239, 5.226, 0.0], [-3.239, 5.226, 0.0], [-0.086, 3.95, 37.922]], "species": ["Ca", "Mg", "O", "Ca", "O", "Mg", "O", "Mg", "Mg", "O", "O", "Zn", "O", "Zn", "Zn", "O", "O", "O", "Zn", "Zn", "Zn", "O", "Zn", "O", "Zn", "O", "Zn", "O", "Zn", "O", "Zn", "O", "Zn", "O", "Zn", "O", "Zn", "O", "Zn", "O", "Zn", "O", "Zn", "O", "Zn", "O", "Zn", "O", "Zn", "O", "Zn", "O", "Zn", "Zn", "O", "O", "Zn", "O", "O", "Zn", "O", "Zn", "Mg", "O", "Mg", "O", "O", "Ca", "O", "Mg", "Mg", "Ca", "Mg", "Ca", "Mg", "Mg", "Mg", "Ca", "Mg", "Ca", "Mg", "Mg", "Mg"], "cartesian_positions_angstrom": [[-0.154, 9.656, -13.394], [0.059, 5.969, -12.916], [1.876, 5.739, -12.143], [-0.148, 2.458, -11.952], [1.505, 3.147, -10.32], [1.624, 5.126, -10.279], [-1.555, 3.142, -10.258], [-1.564, 5.097, -10.212], [-0.03, 7.78, -9.452], [0.029, 0.535, -9.371], [0.027, 5.809, -9.356], [0.011, 2.535, -9.161], [-0.013, 8.412, -7.538], [0.012, 5.232, -7.473], [0.001, 10.392, -7.468], [-0.002, 3.246, -7.375], [-1.623, 5.837, -6.547], [1.636, 5.844, -6.542], [1.58, 7.827, -6.527], [-1.592, 7.819, -6.516], [1.62, 5.23, -4.666], [1.624, 3.25, -4.664], [-1.62, 5.227, -4.667], [-1.626, 3.248, -4.668], [0.0, 2.62, -3.74], [0.0, 0.64, -3.74], [0.0, 7.846, -3.74], [0.0, 5.866, -3.74], [0.0, 0.008, -1.87], [0.0, 8.479, -1.87], [0.0, 5.233, -1.87], [0.0, 3.253, -1.87], [1.619, 2.62, -0.935], [-1.619, 5.866, -0.935], [-1.619, 2.62, -0.935], [1.619, 5.866, -0.935], [-1.619, 5.233, 0.935], [-1.619, 3.253, 0.935], [1.619, 5.233, 0.935], [1.619, 3.253, 0.935], [0.0, 7.846, 1.87], [0.0, 5.866, 1.87], [0.0, 2.62, 1.87], [0.0, 0.64, 1.87], [0.0, 5.233, 3.74], [0.0, 3.253, 3.74], [0.0, 0.008, 3.74], [0.0, 8.479, 3.74], [-1.625, 2.616, 4.663], [1.619, 5.866, 4.668], [1.625, 2.606, 4.647], [-1.62, 5.856, 4.674], [1.598, 5.238, 6.543], [-1.607, 5.229, 6.551], [1.64, 3.256, 6.506], [-1.63, 3.246, 6.537], [0.023, 2.608, 7.364], [-0.007, 0.574, 7.468], [-0.003, 5.857, 7.477], [-0.017, 7.901, 7.485], [0.058, 2.741, 9.289], [-0.025, 0.709, 9.437], [0.016, 5.952, 9.429], [0.026, 7.93, 9.474], [-1.536, 3.356, 10.128], [-1.622, 5.33, 10.342], [1.608, 5.506, 10.493], [1.554, 3.244, 10.809], [-0.868, 3.086, 12.036], [1.603, 6.42, 12.238], [-1.495, 5.076, 12.3], [-0.032, 3.047, 14.108], [-0.246, 9.991, 14.567], [-0.175, 6.558, 15.293], [-0.17, 1.342, 17.236], [-1.771, 3.955, 17.176], [1.446, 3.93, 17.267], [-0.16, 6.538, 19.178], [-0.169, 9.978, 19.803], [-0.152, 3.044, 20.453], [1.502, 5.675, 22.492], [-0.158, 8.185, 22.389], [-1.777, 5.655, 22.296]]}}], "notes_on_the_results": {"notes": ["in cell 1 one or more of the contact's atoms have at least four O neighbours, as in their oxide, which the mixed layer's thickness can miss; the barrier is that of this reacted interface", "in cell 1 the two interfaces together hold much more O than the semiconductor's formula gives, as the search could add and remove atoms; a real contact with less O to draw on could have another barrier", "at electron barriers under 0.37 eV the Fermi level is inside r²SCAN's own conduction band, whose electrons may hold the barrier up", "in its cell the two crystals have mixed, so the interface isn't abrupt: the barrier there is that of the mixed layer found, and not of the contact's own crystal and face, and the interface energy includes the heat of that reaction, as far as this thin cell and short search let it go", "the search could add or remove atoms at the chemical potentials given, as if from a reservoir, and the interface energy includes what that gained; had the two crystals been their only source, with pure elements left over, the same cells would give −3.65 J/m², or less if those elements reacted in turn"]}, "run_times": ["structure search with the learned potential PET-MAD (83 atoms): 438 s on 16 vCPUs (AMD EPYC).", "r²SCAN relaxation in our DFT code (83 atoms): 45 s on 16 vCPUs (Intel Xeon).", "r²SCAN single point in our DFT code (83 atoms): 207 s on 16 vCPUs (AMD EPYC)."]}